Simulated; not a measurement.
{"formula": "ZrTi4S8", "space_group": "R-3m", "property": "plasma frequency and Fermi velocity", "method": {"name": "r²SCAN", "program": "The DFT code and BoltzTraP2 26.3.1", "known_error": "In our tests on 28 metals, its plasma frequencies missed the measured ones by 13% in the median and were mostly too high, most of all in the magnets Fe and FeSn, at 1.7 and 2.6 times the measured."}, "notes": ["BoltzTraP2 interpolated the bands from 264 irreducible k-points. The sums over the Fermi surface are at 300 K, without spin–orbit coupling. The plasma frequency is Drude's, unscreened. All electrons are taken to have one mean free path λ, which isn't calculated. Correlations that make electrons heavier are left out.", "These are the figures of the magnetic order that is given, and can change much with that order."], "caution": "The crystal's structure or ground state is in some doubt; see the notes after the results.", "values": {"plasma_frequency_eV": 2.84, "rms_fermi_velocity_1e5_m_per_s": 3.32, "resistivity_times_mean_free_path_1e-16_ohm_m2": 23.0, "lowest_plasma_frequency_eV": 2.1, "highest_plasma_frequency_eV": 3.14, "resistivity_times_mean_free_path_along_best_axis_1e-16_ohm_m2": 18.9, "resistivity_times_mean_free_path_along_worst_axis_1e-16_ohm_m2": 40.6, "spin_polarisation_of_current_percent": -22}, "structure": {"cell": {"a": 6.912, "c": 17.806}, "sites": [["Zr", "3a", 0, 0, 0], ["Ti", "3b", 0, 0, 0.5], ["Ti", "9d", 0.5, 0, 0.5], ["S", "6c", 0, 0, 0.2436], ["S", "18h", 0.1634, 0.8366, 0.5813]], "relaxed_in": "r²SCAN", "starting_structure": "a calculated one from the Alexandria database"}, "ground_state": {"method": "r²SCAN", "program": "dft", "energy_above_hull_meV_per_atom": 21, "magnetic_order": "ferromagnetic", "kind_of_order_is_decided_in_this_method": false}, "notes_on_the_results": {"notes": ["The plasma frequency is 3.14 eV in the ab plane and 2.10 along c, with a root mean square of 2.84.", "The resistivity times λ is 18.9 × 10⁻¹⁶ Ω m² in the ab plane and 40.6 along c, with a harmonic mean of 23.0.", "The mean plasma frequency is 1.77 eV for the majority spin and 2.22 eV for the minority spin, which add in squares. In these sums the two spins have 0.35 and 0.18 states per eV and atom, with root-mean-square velocities of 2.54 and 4.47 × 10⁵ m/s. With one relaxation time, the current's spin polarisation is 22%, in favour of the minority spin.", "The remaining notes are on the crystal's structure and ground state.", "The magnetic order is undecided, since the lowest states are too close to rank with confidence. DFT often gives a metal weak moments that the real one lacks, so this one's may not be real."]}, "run_times": {"this_property": ["r²SCAN single point with band energies, 5 runs (13 atoms, 7×7×7 k-mesh, spin-polarised): from 18 s (bands at 44 k-points) to 48 s (bands at 320 k-points) on 16 vCPUs (AMD EPYC), summing to 2.6 min.", "BoltzTraP2, band interpolation and Boltzmann transport, 3 runs (13 atoms, 12 bands): from 4 s (44 irreducible k-points) to 7 s (264 irreducible k-points) on 4 vCPUs (Intel Xeon), summing to 16 s.", "Together these used 42 vCPU-minutes."]}}